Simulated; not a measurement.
{"formula": "ScHf4P5", "space_group": "R-3m", "property": "Bader charges", "method": {"name": "r²SCAN, with Bader's analysis of the density", "program": "our DFT code", "known_error": "In our tests on over 100 crystals, our DFT code's and VASP's mean charges of an element differed by 0.01 e in the median, and by about 0.3 e at most, in perchlorates, where our DFT code's match a calculation with all the electrons."}, "notes": ["Sites are numbered by element in the order of the structure's list, and are given only where an element's atoms differ by 0.05 e or more.", "A Bader charge is not an oxidation state: in a salt it's usually smaller, and in an alloy it also counts how the atoms share the space.", "Our own script averages the atoms' charges, and gives any maximum of the density on a bond between two like atoms of a non-metal or metalloid to those atoms.", "Electrons between the atoms, as in an electride, count as an atom's unless the density has a maximum there.", "The values leave out spin–orbit coupling."], "values": {"mean_charges_e": {"Sc": 1.67, "Hf": 1.81, "P": -1.78}, "charges_of_unlike_sites_e": {"P1": -1.76, "P2": -1.83, "P3": -1.75}, "mean_basin_volumes_Å3": {"Sc": 10.5, "Hf": 13.2, "P": 23.3}}, "structure": {"cell": {"a": 3.706, "c": 45.366}, "sites": [["Sc", "3a", 0, 0, 0], ["Hf", "6c", 0, 0, 0.2007], ["Hf", "6c", 0, 0, 0.4011], ["P", "3b", 0, 0, 0.5], ["P", "6c", 0, 0, 0.1004], ["P", "6c", 0, 0, 0.2993]], "relaxed_in": "r²SCAN", "starting_structure": "a calculated one from the Alexandria database"}, "ground_state": {"method": "r²SCAN", "program": "our DFT code", "energy_above_hull_meV_per_atom": 47, "magnetic_order": "none"}, "run_times": {"this_property": ["Our DFT code, r²SCAN single point with Bader charges (10 atoms, 675 k-points): 32 s on 4 vCPUs (AMD EPYC)."]}}